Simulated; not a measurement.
{"formula": "Mn2CoAl3", "space_group": "P4/mmm", "property": "Bader charges", "method": {"name": "r²SCAN, with Bader's analysis of the density", "program": "our DFT code", "known_error": "In our tests on over 100 crystals, our DFT code's and VASP's mean charges of an element differed by 0.01 e in the median, and by about 0.3 e at most, in perchlorates, where our DFT code's match a calculation with all the electrons."}, "notes": ["Sites are numbered by element in the order of the structure's list, and are given only where an element's atoms differ by 0.05 e or more.", "A Bader charge is not an oxidation state: in a salt it's usually smaller, and in an alloy it also counts how the atoms share the space.", "Our own script averages the atoms' charges, and gives any maximum of the density on a bond between two like atoms of a non-metal or metalloid to those atoms.", "Electrons between the atoms, as in an electride, count as an atom's unless the density has a maximum there.", "The remaining notes are on the crystal's structure and ground state.", "r²SCAN puts the magnetic metals Cr, Fe and Co too low in energy beside many of their compounds, so one that has been made can seem unstable, most of all where that element is among its competing phases.", "r²SCAN can give a metal moments that are too large, or that the real one lacks, and can choose the wrong order.", "r²SCAN's large moments on Mn made several metals' volumes over 5% too large in our tests."], "values": {"mean_charges_e": {"Mn": -0.51, "Co": -2.39, "Al": 1.14}, "charges_of_unlike_sites_e": {"Al1": 0.53, "Al2": 1.44}, "mean_basin_volumes_Å3": {"Mn": 15.7, "Co": 19.2, "Al": 9.1}}, "structure": {"cell": {"a": 2.798, "c": 9.961}, "sites": [["Mn", "2g", 0, 0, 0.3206], ["Co", "1a", 0, 0, 0], ["Al", "1d", 0.5, 0.5, 0.5], ["Al", "2h", 0.5, 0.5, 0.1431]], "relaxed_in": "r²SCAN", "starting_structure": "a calculated one from the Alexandria database"}, "ground_state": {"method": "r²SCAN", "program": "our DFT code", "energy_above_hull_meV_per_atom": 14, "magnetic_order": "antiferromagnetic"}, "run_times": {"this_property": ["Our DFT code, r²SCAN single point with Bader charges (12 atoms, 648 k-points, spin-polarised): 26 s on 16 vCPUs (AMD EPYC)."]}}